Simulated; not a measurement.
{"formula": "Na5SrBr7", "space_group": "Cmcm", "property": "Bader charges", "method": {"name": "r²SCAN+rVV10, with Bader's analysis of the density", "program": "our DFT code", "known_error": "In our tests on over 100 crystals, our DFT code's and VASP's mean charges of an element differed by 0.01 e in the median, and by about 0.3 e at most, in perchlorates, where our DFT code's match a calculation with all the electrons."}, "notes": ["Sites are numbered by element in the order of the structure's list, and are given only where an element's atoms differ by 0.05 e or more.", "A Bader charge is not an oxidation state: in a salt it's usually smaller, and in an alloy it also counts how the atoms share the space.", "Our own script averages the atoms' charges, and gives any maximum of the density on a bond between two like atoms of a non-metal or metalloid to those atoms.", "The remaining notes are on the crystal's structure and ground state.", "The gap of a halide in r²SCAN+rVV10 is typically 25 to 35% too narrow, by our tests."], "structure": {"cell": {"a": 4.184, "b": 13.714, "c": 24.598}, "sites": [["Na", "4a", 0, 0, 0], ["Na", "8f", 0, 0.2764, 0.0711], ["Na", "8f", 0, 0.4575, 0.6432], ["Sr", "4c", 0, 0.7955, 0.25], ["Br", "4c", 0, 0.4557, 0.25], ["Br", "8f", 0, 0.0932, 0.6117], ["Br", "8f", 0, 0.1868, 0.1765], ["Br", "8f", 0, 0.3643, 0.5362]], "relaxed_in": "r²SCAN+rVV10", "starting_structure": "a calculated one from the Alexandria database"}, "values": {"mean_charges_e": {"Na": 0.87, "Sr": 1.61, "Br": -0.85}, "charges_of_unlike_sites_e": {"Br1": -0.82, "Br2": -0.87, "Br3": -0.83, "Br4": -0.87}, "mean_basin_volumes_Å3": {"Na": 9.4, "Sr": 19.7, "Br": 40.9}}, "ground_state": {"method": "r²SCAN+rVV10", "program": "our DFT code", "energy_above_hull_meV_per_atom": 9, "magnetic_order": "none"}, "notes_on_the_results": {"notes": ["The remaining notes are on the crystal's structure and ground state.", "The crystal's relaxation began in space group C2/m with 26 atoms in the primitive cell, and ended within 0.03 Å of the higher symmetry of space group Cmcm."]}, "run_times": {"this_property": ["Our DFT code, r²SCAN+rVV10 single point with Bader charges (26 atoms, 54 k-points): 26 s on 16 vCPUs (Intel Xeon)."]}}